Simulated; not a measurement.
{"formula": "PdPt4Cu4", "space_group": "I4/mmm", "property": "orbital make-up of the electronic states", "method": {"name": "r²SCAN, with Löwdin's projections of the states", "program": "our DFT code", "known_error": "In our tests on 61 crystals, our DFT code and VASP agreed within 0.05 eV on a centre and 1 point on a share nine times in ten, but another choice of orbitals often changes a share by 10 to 60% of itself, and typically moves a centre by 0.1 eV, or by 0.3 for an early metal's d and 0.7 for a metal's p."}, "notes": ["Our DFT code projects the states on free atoms' orbitals, made orthogonal by Löwdin's method, and our own script averages over energy, so counts and shares are approximate.", "A shell's centre is the mean energy of the middle 80% of its filled states, over all its element's atoms, and its marks are the means around their 10% and 90% points. Its count includes its share of the bonds, so a formally empty shell has one too.", "Energies are from the Fermi level, and states are counted down to −12 eV. A shell may have gaps between its marks, so its centre is a mean and needn't be a level. Weight in a distant band can pull a mark far out, and the centre too.", "Densities of states are of both spins, and are converged to about 5%, except beside narrow peaks and in dips. Those at the Fermi level are averaged over about 0.1 eV, so beside a steep edge they take in its tail.", "The rest of the states lies in shells that aren't named, such as most elements' outer s, or in no orbital, as between the atoms. Most metals' empty p shells aren't projected on, so their neighbours' counts and shares take in part of that weight.", "These states are calculated without spin–orbit coupling, which would split Pt 5d."], "structure": {"cell": {"a": 8.001, "c": 3.862}, "sites": [["Pd", "2a", 0, 0, 0], ["Pt", "8h", 0.3299, 0.3299, 0], ["Cu", "8i", 0.3402, 0, 0]], "relaxed_in": "r²SCAN", "starting_structure": "a calculated one from the Alexandria database"}, "values": {"filled_shells": {"Pd 4d": {"electrons_per_atom": 9.3, "centre_eV": -2.97, "lower_mark_eV": -5.6, "upper_mark_eV": -0.9}, "Pt 5d": {"electrons_per_atom": 9.1, "centre_eV": -3.21, "lower_mark_eV": -5.6, "upper_mark_eV": -0.6}, "Cu 3d": {"electrons_per_atom": 9.8, "centre_eV": -2.46, "lower_mark_eV": -4.1, "upper_mark_eV": -1.1}}, "states_at_the_fermi_level_per_eV_per_atom": 0.57, "mean_states_per_eV_per_atom_in_ranges_from_the_fermi_level": {"−1.5 to 0 eV": 1.41, "−0.3 to 0 eV": 0.83, "0 to 0.3 eV": 0.48, "0 to 1.5 eV": 0.36}, "shares_at_the_fermi_level_percent": {"Pt 5d": 58, "Cu 3d": 15, "Pd 4d": 8, "the rest": 19}, "states_at_the_fermi_level_per_eV_per_atom_of_its_element": {"Pd 4d": 0.41, "Pt 5d": 0.74, "Cu 3d": 0.2}}, "ground_state": {"method": "r²SCAN", "program": "our DFT code", "energy_above_hull_meV_per_atom": 54, "magnetic_order": "none"}, "notes_on_the_results": {"notes": ["Within 1.5 eV of the Fermi level the density of states, per eV and atom and averaged over about 0.1 eV, is highest (2.19) at −1.00 eV. Within 1.5 eV of the Fermi level it is lowest (0.19) at the upper end of that range."]}, "run_times": {"this_property": ["Our DFT code, r²SCAN single point with density of states (9 atoms, 10×10×10 k-mesh, 19×19×19 k-mesh for the density of states): 34 s on 16 vCPUs (AMD EPYC)."]}}